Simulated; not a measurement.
{"material": "amorphous SiO₂/largely crystalline HfO₂ with an oxide layer of 75% Ce and 25% Sc", "family": "dipole layers between amorphous silica and largely crystalline hafnia", "design": {"dopant": "Ce", "codopant": "Sc", "share": 25}, "added_cations_1e14_per_cm2": {"Ce": 5.44, "Sc": 1.81}, "method": "Learned potentials made this structure. NEP89 quenched the two films, and PET-MAD relaxed them, and then, with every mass set to 25 u, melted the middle of the stack at 5000 K, held it at 3200 K for 4.5 ps, cooled it to 1400 K in 9 ps and then to 100 K, and relaxed it. r²SCAN at 500 eV (PAW, Γ point, dipole correction) then relaxed it for up to 12 steps, towards 0.12 eV/Å. Atoms tagged 0 stayed where the potentials put them, and those tagged 2 moved as one body. The undoped stacks' and crystalline oxides' values were calculated beforehand in the DFT code, with the same PAW files. A threshold shift is the vacuum step of a blank, which is the same stack with a layer of HfO₂, less this stack's.", "check_against_measurements": "This method missed its check: for six elements, differences between mean shifts were 0.32 V off, where 0.25 was allowed and predicting no change gives 0.44. That supports a large change's direction, and not its size. The other quantities are unchecked. No measured shift was compared for Ce. Measured with Sc alone, in other stacks: −0.05 V for a whole film of its oxide, with fixed charge taken out (Adachi et al., ECS Transactions 11(4), 157, 2007).", "limits": "There is no silicon channel, gate metal or fixed charge, and the layer was put at the interface by hand. The potentials have no explicit long-range electrostatics. PET-MAD's energies favour large dipoles more than r²SCAN's do, so it probably exaggerates differences between layers. The slab's free faces can set its gap. The melt's height is fixed by an assumed volume for each oxide, which the added thickness mostly repeats.", "note": "This is one small glass. Its step scatters from glass to glass by 0.6 to 1.2 V, depending on the layer, so only the mean of many is a prediction. A state's shares are as the DFT code divides it among the atoms, and another division would give other shares.", "zero_of_the_shifts": "The blank only adds HfO₂ to HfO₂, which should shift nothing, yet its vacuum step lies 0.26 ± 0.05 V from that of the stack with no layer, for an unknown cause. So the zero of these shifts is unsure by about that much, and those from the blank were mostly more negative than the measured ones.", "threshold_shift_of_all_cells_V": {"mean": -0.376, "standard_error": 0.057, "cells": 125, "mean_from_the_stack_with_no_layer": -0.111}, "r2SCAN": {"vacuum_step_hafnia_less_silica_eV": -0.927, "slab_gap_eV": 1.093, "highest_filled_state_shares": {"O": 0.95, "Si": 0.0, "Hf": 0.05, "Sc": 0.0, "Ce": 0.0}, "lowest_empty_state_shares": {"O": 0.03, "Si": 0.0, "Hf": 0.0, "Sc": 0.0, "Ce": 0.96}, "threshold_shift_V": -0.644, "largest_force_left_eV_per_angstrom": 0.073, "dopants": {"Ce": {"effective_coordination_number": 5.43, "oxygen_bond_angstrom": 2.27, "share_of_its_oxygens_on_Si": 0.52, "share_of_its_oxygens_on_Hf": 0.44}, "Sc": {"effective_coordination_number": 5.13, "oxygen_bond_angstrom": 2.053, "share_of_its_oxygens_on_Si": 0.36, "share_of_its_oxygens_on_Hf": 0.73}}, "Si_O_Si_bridges": 39, "oxygens_on_one_Si": 18, "O_O_bonds": 0}, "structure_from_the_learned_potentials": {"cell_angstrom": [10.5, 10.5, 29.0], "elements": "O Si Si O O Si Si O O Si O O O O O O Si Si O O O O O Si O O O O O Si O O Si Si Si O O O O O Si O Si O O Si O Si O O O O O O Si Si Si O Si O Si O O O O O Si Si Si O O O O O O O Hf O O Hf Hf O Hf O Hf O O Hf O O O Hf O O Hf O Hf O O Hf O O O O Hf O O O Hf Hf O O O Hf O Hf O Hf O O O Hf O Hf O Hf O O O Hf O O Hf O O Hf O Hf O O O Hf O O Sc Ce Sc Ce O O O O Ce O Ce O O Ce O O O O O O O Ce O", "tags": "01110110100100100000110011110000010110001101001101000110001101001101100012212112121121211212222111121122221221122221211121122112121112212211212211111111111111111111111", "positions_angstrom": [[3.617, 1.126, 7.229], [2.704, 0.259, 15.566], [9.152, 1.021, 12.154], [9.159, 1.313, 10.495], [2.63, 7.328, 5.402], [8.961, 5.736, 12.242], [2.509, 1.137, 11.133], [6.095, 4.151, 5.639], [10.211, 10.387, 12.493], [1.507, 3.139, 6.025], [9.418, 0.23, 5.856], [2.434, 8.404, 9.895], [2.141, 4.634, 5.786], [0.182, 6.115, 5.848], [6.179, 3.165, 10.086], [10.441, 2.784, 5.692], [6.279, 2.517, 5.829], [1.749, 6.162, 6.178], [7.219, 9.412, 6.708], [8.988, 1.961, 7.779], [3.777, 0.245, 11.612], [1.995, 2.196, 12.259], [2.459, 2.173, 5.128], [8.832, 9.543, 6.808], [9.814, 6.041, 10.915], [3.851, 6.897, 11.672], [8.049, 7.921, 10.124], [5.57, 4.0, 12.595], [9.32, 8.074, 6.412], [2.61, 7.685, 8.498], [4.846, 8.746, 6.169], [6.202, 2.205, 7.428], [6.778, 5.261, 6.63], [6.846, 8.961, 9.906], [9.443, 6.507, 6.784], [1.35, 0.13, 10.582], [7.742, 0.574, 12.905], [1.699, 2.822, 7.62], [9.465, 6.393, 8.415], [7.808, 2.2, 5.378], [10.017, 4.105, 16.796], [7.296, 1.728, 15.47], [3.26, 8.761, 5.945], [5.655, 8.428, 10.938], [5.09, 1.649, 5.113], [9.194, 1.832, 6.154], [2.933, 1.882, 9.779], [1.256, 9.038, 10.804], [9.324, 9.931, 8.307], [5.807, 5.744, 10.449], [3.969, 6.852, 8.811], [2.619, 8.9, 7.423], [6.53, 4.688, 8.129], [4.015, 6.722, 16.126], [6.284, 4.382, 11.194], [3.077, 2.262, 8.256], [6.088, 8.315, 7.075], [6.265, 6.781, 6.585], [9.461, 7.19, 9.836], [3.133, 1.77, 15.835], [3.602, 1.123, 5.598], [7.818, 4.644, 11.76], [8.343, 5.433, 6.285], [1.749, 6.509, 7.786], [7.246, 0.004, 9.575], [10.49, 8.386, 10.076], [5.746, 3.326, 8.506], [8.686, 0.772, 9.043], [4.746, 6.958, 10.338], [5.972, 8.356, 8.708], [3.092, 10.142, 5.095], [4.138, 3.494, 8.356], [1.148, 8.294, 17.954], [0.002, 7.829, 21.881], [0.05, 9.58, 23.836], [0.177, 3.156, 15.636], [1.416, 9.578, 22.361], [2.832, 10.046, 14.114], [3.404, 9.664, 16.617], [6.665, 2.571, 22.38], [1.619, 4.287, 19.402], [5.254, 0.826, 21.891], [7.515, 10.327, 14.793], [3.67, 1.216, 18.526], [9.257, 4.322, 23.472], [1.214, 2.482, 20.238], [8.109, 9.576, 23.901], [7.695, 9.394, 18.478], [0.832, 0.318, 18.106], [7.776, 4.321, 22.093], [3.652, 3.894, 19.34], [6.665, 6.072, 22.379], [2.852, 9.576, 23.896], [8.111, 6.076, 23.901], [1.416, 2.577, 22.359], [6.525, 9.517, 20.222], [5.099, 7.881, 19.744], [7.194, 8.303, 15.663], [9.169, 8.026, 17.945], [6.668, 9.573, 22.375], [1.295, 9.497, 20.249], [5.825, 3.202, 17.912], [5.295, 2.572, 23.852], [5.249, 4.321, 21.893], [1.415, 6.078, 22.361], [2.531, 7.828, 22.077], [0.73, 7.932, 15.377], [7.78, 7.823, 22.088], [9.255, 7.824, 23.471], [7.516, 2.122, 17.514], [6.121, 6.13, 20.15], [5.251, 7.817, 21.893], [8.11, 2.571, 23.905], [9.257, 0.825, 23.47], [5.296, 6.07, 23.852], [5.182, 8.417, 15.994], [10.5, 4.327, 21.88], [5.24, 0.821, 19.74], [8.578, 0.02, 16.959], [9.248, 9.637, 19.858], [0.052, 2.577, 23.837], [10.359, 0.958, 19.739], [6.377, 0.493, 18.106], [3.998, 4.325, 23.474], [5.294, 9.574, 23.842], [10.381, 9.502, 16.73], [1.095, 6.157, 20.085], [2.533, 0.826, 22.075], [1.049, 0.171, 15.55], [3.998, 7.824, 23.474], [3.458, 7.72, 18.695], [6.316, 2.478, 20.325], [2.67, 9.689, 18.641], [2.529, 4.33, 22.077], [0.051, 6.076, 23.838], [0.039, 7.986, 19.651], [0.004, 0.831, 21.879], [4.0, 0.824, 23.472], [2.346, 4.48, 17.401], [8.49, 7.113, 12.95], [7.782, 0.824, 22.085], [3.869, 3.038, 17.271], [2.853, 2.577, 23.888], [2.852, 6.079, 23.893], [0.74, 9.433, 13.83], [1.969, 6.493, 16.487], [5.52, 4.236, 19.786], [1.064, 3.458, 13.745], [2.322, 5.091, 14.383], [10.499, 3.941, 18.312], [4.039, 9.702, 20.097], [4.699, 3.956, 15.629], [7.763, 3.455, 14.136], [1.665, 8.548, 12.286], [4.125, 8.963, 12.676], [8.429, 3.768, 16.678], [9.738, 4.991, 13.473], [8.805, 6.962, 15.063], [8.808, 1.834, 18.997], [5.543, 9.995, 14.747], [9.335, 9.306, 14.825], [6.052, 8.238, 17.962], [10.26, 5.662, 16.343], [7.163, 5.317, 14.674], [5.008, 7.562, 14.08], [4.587, 5.349, 14.193], [9.502, 2.429, 12.927]]}, "structure_after_r2SCAN": {"cell_angstrom": [10.5, 10.5, 29.0], "elements": "O Si Si O O Si Si O O Si O O O O O O Si Si O O O O O Si O O O O O Si O O Si Si Si O O O O O Si O Si O O Si O Si O O O O O O Si Si Si O Si O Si O O O O O Si Si Si O O O O O O O Hf O O Hf Hf O Hf O Hf O O Hf O O O Hf O O Hf O Hf O O Hf O O O O Hf O O O Hf Hf O O O Hf O Hf O Hf O O O Hf O Hf O Hf O O O Hf O O Hf O O Hf O Hf O O O Hf O O Sc Ce Sc Ce O O O O Ce O Ce O O Ce O O O O O O O Ce O", "tags": "01110110100100100000110011110000010110001101001101000110001101001101100012212112121121211212222111121122221221122221211121122112121112212211212211111111111111111111111", "positions_angstrom": [[3.617, 1.126, 7.229], [2.116, 0.111, 15.362], [8.85, 0.935, 12.075], [9.015, 1.37, 10.462], [2.63, 7.328, 5.402], [8.753, 5.672, 12.258], [2.337, 1.134, 11.105], [6.095, 4.151, 5.639], [9.828, 10.21, 12.331], [1.507, 3.139, 6.025], [9.418, 0.23, 5.856], [2.464, 8.465, 9.889], [2.141, 4.634, 5.786], [0.182, 6.115, 5.848], [6.127, 3.095, 10.074], [10.441, 2.784, 5.692], [6.279, 2.517, 5.829], [1.749, 6.162, 6.178], [7.219, 9.412, 6.708], [8.988, 1.961, 7.779], [3.595, 0.266, 11.652], [1.757, 2.18, 12.202], [2.459, 2.173, 5.128], [8.832, 9.543, 6.808], [9.68, 6.042, 10.99], [3.714, 6.773, 11.624], [8.019, 7.921, 10.167], [5.413, 3.893, 12.563], [9.32, 8.074, 6.412], [2.61, 7.685, 8.498], [4.846, 8.746, 6.169], [6.202, 2.205, 7.428], [6.778, 5.261, 6.63], [6.79, 8.931, 9.937], [9.443, 6.507, 6.784], [1.196, 0.095, 10.574], [7.394, 0.546, 12.769], [1.699, 2.822, 7.62], [9.465, 6.393, 8.415], [7.808, 2.2, 5.378], [9.381, 3.955, 16.696], [6.695, 1.673, 15.258], [3.26, 8.761, 5.945], [5.562, 8.363, 10.944], [5.09, 1.649, 5.113], [9.194, 1.832, 6.154], [2.853, 1.849, 9.763], [1.161, 8.991, 10.704], [9.324, 9.931, 8.307], [5.72, 5.673, 10.448], [3.969, 6.852, 8.811], [2.619, 8.9, 7.423], [6.53, 4.688, 8.129], [3.387, 6.675, 15.882], [6.15, 4.299, 11.182], [3.077, 2.262, 8.256], [6.088, 8.315, 7.075], [6.265, 6.781, 6.585], [9.399, 7.149, 9.839], [2.47, 1.657, 15.575], [3.602, 1.123, 5.598], [7.679, 4.538, 11.728], [8.343, 5.433, 6.285], [1.749, 6.509, 7.786], [7.205, -0.035, 9.573], [10.505, 8.284, 9.873], [5.746, 3.326, 8.506], [8.631, 0.764, 9.013], [4.683, 6.906, 10.348], [5.972, 8.356, 8.708], [3.092, 10.142, 5.095], [4.138, 3.494, 8.356], [0.442, 8.154, 17.75], [-0.785, 7.584, 21.652], [-0.736, 9.335, 23.606], [-0.473, 2.986, 15.554], [0.629, 9.334, 22.131], [2.341, 9.824, 13.974], [2.8, 9.559, 16.459], [5.878, 2.327, 22.15], [0.935, 4.059, 19.269], [4.467, 0.582, 21.661], [6.99, 10.273, 14.648], [3.019, 1.032, 18.31], [8.47, 4.078, 23.242], [0.502, 2.232, 20.023], [7.322, 9.331, 23.672], [6.954, 9.127, 18.07], [0.191, 0.2, 17.898], [6.99, 4.077, 21.863], [2.967, 3.711, 19.114], [5.878, 5.828, 22.15], [2.065, 9.332, 23.666], [7.324, 5.831, 23.672], [0.629, 2.333, 22.129], [5.811, 9.26, 19.924], [4.35, 7.642, 19.535], [6.609, 8.441, 15.786], [8.494, 7.796, 17.548], [5.881, 9.329, 22.145], [0.534, 9.277, 20.024], [5.154, 3.026, 17.7], [4.508, 2.327, 23.622], [4.463, 4.076, 21.663], [0.628, 5.834, 22.131], [1.744, 7.584, 21.847], [0.105, 7.743, 15.222], [6.993, 7.579, 21.858], [8.468, 7.58, 23.241], [6.856, 1.953, 17.341], [5.392, 5.907, 19.938], [4.464, 7.572, 21.663], [7.323, 2.327, 23.675], [8.47, 0.58, 23.24], [4.509, 5.825, 23.622], [4.552, 8.358, 15.839], [9.713, 4.082, 21.65], [4.575, 0.555, 19.506], [7.98, -0.027, 16.736], [8.52, 9.393, 19.46], [-0.735, 2.333, 23.607], [9.63, 0.735, 19.53], [5.688, 0.269, 17.792], [3.211, 4.081, 23.244], [4.508, 9.329, 23.613], [9.758, 9.422, 16.533], [0.381, 5.951, 19.852], [1.747, 0.581, 21.845], [0.474, -0.009, 15.311], [3.212, 7.58, 23.244], [2.71, 7.502, 18.446], [5.587, 2.218, 20.087], [1.96, 9.518, 18.454], [1.742, 4.085, 21.848], [-0.736, 5.831, 23.608], [-0.681, 7.758, 19.407], [-0.782, 0.587, 21.65], [3.213, 0.58, 23.242], [1.644, 4.286, 17.205], [8.152, 7.007, 12.939], [6.995, 0.579, 21.855], [3.206, 2.878, 17.087], [2.066, 2.332, 23.658], [2.066, 5.834, 23.663], [0.26, 9.147, 13.654], [1.38, 6.334, 16.378], [4.838, 4.01, 19.581], [0.704, 3.262, 13.774], [1.835, 4.996, 14.226], [9.81, 3.766, 18.214], [3.314, 9.472, 19.886], [4.04, 3.872, 15.474], [7.436, 3.373, 14.052], [1.395, 8.383, 12.167], [3.855, 8.909, 12.576], [7.792, 3.621, 16.545], [9.423, 4.875, 13.504], [8.21, 6.896, 15.103], [8.109, 1.688, 18.838], [5.013, 9.894, 14.464], [8.751, 9.179, 14.648], [5.29, 7.942, 17.763], [9.648, 5.514, 16.28], [6.726, 5.243, 14.632], [4.716, 7.422, 14.01], [4.125, 5.281, 14.037], [9.228, 2.293, 12.924]]}, "run_times": ["melt and quench of 2 cells with the learned potential PET-MAD, 64 runs (167 atoms): 2,553 to 7,236 s each on 4 vCPUs (AMD EPYC, Intel Xeon).", "r²SCAN relaxation, 128 runs (167 atoms): 514 to 8,829 s each on 16 vCPUs (AMD EPYC, Intel Xeon).", "HSE06 single point, 4 runs (167 atoms): 463 to 1,348 s each on 16 vCPUs (AMD EPYC, Intel Xeon)."]}